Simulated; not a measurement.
{"property": "formation energy and charge levels of a defect in a 2D semiconductor or insulator", "host": "monolayer MoSi₂N₄ (MoSi₂N₄ type (α₁))", "formula": "MoSi2N4", "defect": "P on an inner site of N", "symbol": "P_N(inner)", "series": ["Atoms on an inner site of N, in monolayer MoSi₂N₄, with what is put in changing", "Monolayers with P on the site of an anion, with the host changing"], "method": "Plane-wave PAW DFT in our DFT code, on a free-standing monolayer that repeats only in its plane, with no symmetry and no vibrations. r²SCAN+rVV10 made 68 rough relaxations in a cell of 112 sites at one k-point, from different sites, remade bonds, random moves and net spins, and from the lowest neutral shapes among 120 relaxations in a learned potential. The search had no starts from the learned potential PET-MAD. In 3,051 other cases its starts gave a neutral form over 0.1 eV (4% of a typical gap) below the other first starts' in 1.0%, and such a form of another defect in 2.4%. That test covered only neutral states. r²SCAN+rVV10 relaxed the lowest few at each charge in the main cell of 252 sites at Γ, and HSE06, which has no dispersion here, relaxed the lowest few of those, and each charge's shape at the next. r²SCAN+rVV10 also tried HSE06's lowest. rev-vdW-DF2 relaxed only r²SCAN+rVV10's lowest, or failing that HSE06's. Each of these three functionals has its own lattice, which is held. Forces were brought under 0.025 eV/Å. The charges from −2 to +2 were tried. The screened hybrid is a single point on HSE06's structure. It is r²SCAN with a share of exact exchange that follows the sheet's calculated screening, from 10% at short range to 100% at long range. Spin–orbit coupling is only in the values that name it, which are single points with any moment along the normal. Each listed charge's lowest state in the main cell was tested by our DFT code's search for lower electronic states. A charged cell is corrected to a lone defect by our own form of the dielectric-slab correction (after Komsa and others, Phys. Rev. X 4, 031044), with r²SCAN+rVV10's static polarisabilities and the far atoms' potentials.", "lab_check_and_known_error": "This kind missed its lab check for levels, sites and ionisation energies, and passed it for the type of doping. The levels were measured by tunnelling in Mo and W dichalcogenides on substrates, while these sheets are free, and are themselves uncertain by 0.1 to 0.35 eV. With spin–orbit shifts added, HSE06's one-electron levels missed 21 measured depths by 0.30 eV on average (14% of the gap, against a mark of 10%), mostly by being shallower, and ordered 87% of clearly different pairs rightly. Its charge transition levels missed 12 by 0.29 eV (15%), the screened hybrid's by 0.27 (14%), and both ordered only 55% rightly. HSE06 had the measured type of doping in 24 of 26 cases, and the site, shape or spin in 10 of 14, some of them measured on thicker crystals, and two hosts' ionisation energies missed by 3% on average. Before doubtful measurements were set aside those were 25 of 29, 10 of 15 and, for three hosts, 6%. No formation energy was checked against a measurement. In r²SCAN+rVV10, and mostly in Mo and W dichalcogenides, a cell about twice as large moved formation energies and levels by 0.02 eV on average (under 1% of the mean energy or gap), though a shallow carrier's can move by 0.2. In that functional VASP repeated 49 formation energies to 0.02 eV on average (0.7% of their mean size), and 99 levels to under 0.01 eV (0.3% of the gap). In 59 cases from across this kind, a search with three times the starts found an HSE06 state that was over 0.1 eV lower (4% of a typical gap) at 10 of 195 charges, by up to 0.85 eV, though at none in a Mo or W dichalcogenide.", "definitions": "A defect counts as named while its guests stay near their sites and no other atom leaves its own by most of a bond. Other defects of the same atoms, such as swaps, weren't searched in full. Charge transition levels are thermodynamic, between the lowest shapes and spins found at each charge, and include the weakly screened energy of charging a sheet in vacuum. Of the band gaps, only the screened hybrid's and G₀W₀'s have that energy too, so a level just beyond another method's edge (a negative depth) can be inside a free sheet's gap. The screened hybrid's depths can be a few tenths of an eV too large, as its gap is mostly wider than G₀W₀'s and lacks spin–orbit coupling. A substrate or a dielectric would narrow the gap, and make donors and acceptors shallower. A carrier spreads over the cell if its mean weight on the outer half of the atoms is over 60% of that on all. A charge that is only such a carrier isn't counted, and a method that doesn't hold a charge has no value for its levels. A defect that is positive at mid-gap acts as a donor, and one that is negative as an acceptor, while a neutral one may still be a deep trap. There two charges are given where a level lies within 0.1 eV, and a neutral defect's spread carrier counts as given up. The screening length is 2π times the in-plane polarisability. One-electron levels are Kohn–Sham eigenvalues above that method's valence band, aligned by the far atoms with no charge correction. They're among the ten bands on either side of the last filled one, less those that spread over the cell. Without spin or spin–orbit coupling each holds two electrons. HSE06's solid reservoirs have r²SCAN+rVV10's cells, which are scaled to its own minimum unless they hold layers, chains or molecules. In a limit that is rich in one of the host's elements, the monolayer sets the other's, and no further compound is considered. A method in which the monolayer is unstable against its elements has no such limits. Heights count from the bent sheet, and nearest atoms are in Å from the defect's middle, with z along the normal. Moments are Hirshfeld's. A small v is a vacancy.", "notes": ["At the charge +2, r²SCAN+rVV10 didn't hold a further hole at the defect.", "At the charge +1, r²SCAN+rVV10 didn't hold a further hole at the defect.", "In HSE06 the level to the charge -2 lies well inside the conduction band, and isn't listed."], "host_values": {"lattice_constants_Å": {"HSE06": [2.883], "r²SCAN+rVV10": [2.89], "rev-vdW-DF2": [2.903]}, "bonds_in_HSE06_Å": {"Si–N": [1.73, 1.74], "Mo–N": [2.07]}, "band_gap_eV": {"HSE06": 2.28, "screened hybrid": 2.85, "r²SCAN+rVV10": 1.9, "rev-vdW-DF2": 1.77, "r²SCAN+rVV10 with spin–orbit coupling": 1.9, "G₀W₀ from r²SCAN, on HSE06's structure": 2.65}, "valence_band_from_the_vacuum_eV": {"HSE06": -5.79, "screened hybrid": -6.03, "r²SCAN+rVV10": -5.47, "rev-vdW-DF2": -5.58, "r²SCAN+rVV10 with spin–orbit coupling": -5.47}, "static_screening_length_in_r²SCAN+rVV10_Å": 49.4, "formation_energy_eV_per_formula_unit": {"HSE06": -7.01, "r²SCAN+rVV10": -7.9, "rev-vdW-DF2": -7.17}}, "formation_energy_when_neutral_eV": {"from black P and N₂ gas": {"HSE06": 3.37, "r²SCAN+rVV10": 3.72, "rev-vdW-DF2": 3.42}}, "charge_with_the_Fermi_level_at_mid_gap": {"HSE06": "0", "screened hybrid": "0", "r²SCAN+rVV10": "0", "rev-vdW-DF2": "0"}, "charges_stable_within_the_gap": {"HSE06": [0], "screened hybrid": [0]}, "charge_transition_levels": [{"transition": "(0/-1)", "caution": "Some of these results are doubtful; see the notes after them.", "from_the_vacuum_eV": {"HSE06": -3.12, "screened hybrid": -3.18, "r²SCAN+rVV10": -3.22, "rev-vdW-DF2": -3.43, "r²SCAN+rVV10 with spin–orbit coupling": -3.22}, "above_the_valence_band_eV": {"HSE06": 2.68, "screened hybrid": 2.85, "r²SCAN+rVV10": 2.25, "rev-vdW-DF2": 2.15, "r²SCAN+rVV10 with spin–orbit coupling": 2.25}, "below_the_conduction_band_eV": {"HSE06": -0.4, "screened hybrid": 0.0, "r²SCAN+rVV10": -0.35, "rev-vdW-DF2": -0.39, "r²SCAN+rVV10 with spin–orbit coupling": -0.35}, "notes_on_the_results": {"caution": ["At the charge -1 the carrier is lower when spread over the cell in HSE06, where a higher state that holds it is counted."]}}], "agreement_of_the_methods": "HSE06, r²SCAN+rVV10 and rev-vdW-DF2 agree on the sign of the formation energy from the elements, and span 0.35 eV, or 9% of the largest. HSE06, screened hybrid, r²SCAN+rVV10 and rev-vdW-DF2 agree on its charge at mid-gap. From the vacuum, the 4 functionals' (0/-1) levels span 0.31 eV, or 14% of HSE06's gap.", "states": [{"charge": 0, "method": "HSE06", "net_spin_μB": 0, "structure": "One P lies 0.14 Å outwards from a site of N, with 1 Si at 2.09 Å and 3 Mo at 2.26 Å. From it, that site's other neighbours are 1 N at 2.65 Å.", "Bader_charges_e": ["P -0.95"], "one_electron_levels_in_the_gap_eV": {"HSE06": [], "r²SCAN+rVV10 with spin–orbit coupling": []}, "nearest_atoms": ["P 0.00 0.00 1.40", "Si 0.00 0.00 3.49", "Mo 0.00 -1.73 -0.05", "Mo -1.50 0.87 -0.05", "Mo 1.50 0.87 -0.05", "N 0.00 0.00 -1.25", "N 1.50 -0.87 3.66", "N 0.00 1.73 3.66", "N -1.50 -0.86 3.66", "N -1.44 2.51 1.25", "N 2.89 0.00 1.25", "N 1.44 2.51 1.25", "N -2.89 -0.01 1.25", "N 1.45 -2.50 1.25", "N -1.45 -2.50 1.25"]}, {"charge": -1, "method": "HSE06", "net_spin_μB": 1, "structure": "One Si lies 0.90 Å outwards from a site of Si, with 3 N at 1.81 Å and 1 P at 2.34 Å. One P lies 0.30 Å outwards from a site of N, with 3 Mo at 2.31 Å and 1 Si at 2.34 Å. From it, that site's other neighbours are 1 N at 2.76 Å. Those two sites are 1.74 Å apart, one above the other.", "largest_moments_μB": ["Si 0.60", "N 0.07", "N 0.07", "N 0.07"], "Bader_charges_e": ["Si +2.38", "P -0.75"], "one_electron_levels_in_the_gap_eV": {"HSE06": ["1.00: up, filled, 63% on Si, 34% on N"], "r²SCAN+rVV10 with spin–orbit coupling": ["1.01: filled"]}, "charge_correction_eV": 1.14, "nearest_atoms": ["Si 0.00 0.00 3.89", "P 0.00 0.00 1.55", "N 1.56 -0.90 3.65", "N -1.56 -0.90 3.65", "N 0.00 1.80 3.65", "Mo 0.00 -1.71 -0.01", "Mo -1.48 0.86 0.00", "Mo 1.48 0.86 -0.01", "N 0.00 0.00 -1.21", "Si -1.43 2.51 3.00", "Si 1.46 -2.49 3.00", "Si 2.89 -0.02 3.00", "Si 1.43 2.51 3.00", "Si -2.89 -0.02 3.00", "Si -1.46 -2.49 3.00", "N -1.45 2.52 1.25", "N 1.46 -2.51 1.25", "N 2.90 -0.01 1.25", "N 1.45 2.52 1.25", "N -2.91 -0.01 1.25", "N -1.46 -2.51 1.25"], "next_states_found": [{"higher_by_eV": {"HSE06": 0.76}, "net_spin_μB": 1, "structure": "One Si lies 1.53 Å outwards from a site of Si, with 3 N at 1.93 Å. One P lies 0.30 Å outwards from a site of N, with 3 Mo at 2.31 Å. From it, that site's other neighbours are 1 N at 2.77 Å. Those two sites are 1.74 Å apart, one above the other."}]}], "lowest_neutral_shapes_of_the_search": [{"method": "r²SCAN+rVV10, roughly, in the small cell", "above_the_lowest_eV": 0.0, "net_spin_μB": 0, "structure": "One P lies 0.13 Å outwards from a site of N, with 1 Si at 2.09 Å and 3 Mo at 2.26 Å. From it, that site's other neighbours are 1 N at 2.67 Å."}, {"method": "r²SCAN+rVV10, roughly, in the small cell", "above_the_lowest_eV": 2.22, "net_spin_μB": 0, "structure": "One Si lies 1.54 Å outwards and 0.09 Å sideways from a site of Si, with 3 N at 1.90 (×2) and 2.01 Å. One P lies 0.38 Å outwards and 0.20 Å sideways from a site of N, with 1 N at 1.99 Å and 3 Mo at 2.32 (×2) and 2.44 Å. From it, that site's other neighbours are 1 N at 2.84 Å. Those two sites are 1.74 Å apart, one above the other."}], "run_times": ["r²SCAN+rVV10 single point in our DFT code (112 atoms): 21 s on 4 vCPUs (AMD EPYC).", "r²SCAN+rVV10 rough relaxations of the search, up to eight in turn, in our DFT code, 14 runs (112 atoms): 53 to 2,002 s each on 4 vCPUs (AMD EPYC 9755).", "relaxations with a learned potential, and not DFT (112 atoms): 5 s on one shared H100.", "r²SCAN+rVV10 single point in our DFT code, 5 runs (252 atoms): 46 to 229 s each on 16 vCPUs (AMD EPYC, AMD EPYC 9755).", "r²SCAN+rVV10 relaxation in our DFT code, 6 runs (252 atoms): 148 to 289 s each on 16 vCPUs (AMD EPYC 9755, Intel Xeon 6975P-C).", "HSE06 single point in our DFT code (252 atoms): 15 s on one H200.", "HSE06 relaxation in our DFT code, 7 runs (252 atoms): 14 to 84 s each on one H100.", "HSE06 search for a lower electronic state in our DFT code, 3 runs (252 atoms): 56 to 70 s each on one H100.", "r²SCAN+rVV10 search for a lower electronic state in our DFT code, 3 runs (252 atoms): 466 to 944 s each on 16 vCPUs (AMD EPYC 9755).", "screened hybrid single point in our DFT code (252 atoms): 31 s on one H200.", "screened hybrid single point with a search for a lower electronic state in our DFT code, 3 runs (252 atoms): 51 to 129 s each on one H100.", "rev-vdW-DF2 single point in our DFT code (252 atoms): 52 s on 16 vCPUs (AMD EPYC).", "rev-vdW-DF2 relaxation with a search for a lower electronic state in our DFT code, 3 runs (252 atoms): 164 to 508 s each on 16 vCPUs (AMD EPYC 9755).", "r²SCAN+rVV10 spin–orbit single point in our DFT code (252 atoms): 25 s on one H200.", "r²SCAN+rVV10 spin–orbit single point with a search for a lower electronic state in our DFT code, 3 runs (252 atoms): 28 to 51 s each on one H100."]}